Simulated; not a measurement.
{"material": "amorphous Ho₀.₇Mg₀.₃O₁.₃₅ on Si₃Ge", "family": "amorphous insulators on silicon, germanium and other cubic channels", "design": {"channel": "Si3Ge", "host": "Ho", "guest": "Mg", "share": 0.3, "nitrogen": 0}, "what": "one periodic stack of amorphous Ho₀.₇Mg₀.₃O₁.₃₅ and Si₃Ge(001), with two interfaces", "formula": "Ho36Mg15Ge24O85Si64", "method": "A stack is periodic, with two abrupt interfaces on Si₃Ge(001), and has no native oxide, interlayer, hydrogen or fixed charge. The insulator has just enough extra anions to take the electrons of the faces' cut bonds. The channel is an unstrained, ordered cell of eight atoms, and not a random alloy. The insulator was melted and quenched between the faces by the learned potential PET-MAD, with every mass set to 25 u, under restraints that keep the channel whole, its back bonds free of anions, the anions apart and the film unpolarised. Then r²SCAN relaxed it for up to about eight steps at one k-point, with the channel's inner planes held, and lined up the two sides by the potentials at their atoms. The insulator's edges are medians over 6 cells of the glass alone, which PET-MAD quenched and r²SCAN relaxed. They are from PBE0 with 1/ε∞ of exact exchange, in one snapshot of PET-MAD's zero-point and 300 K vibrations. The channel's edges are HSE06's at r²SCAN's lattice, with the valence edge raised as spin–orbit coupling raises r²SCAN's. The code is our DFT code, but for the channel's lattice and spin–orbit shift and the glass's ε∞, which are VASP's.", "check_against_measurements": {"summary": "This method failed its check, against internal photoemission from one group on 12 channels and photoemission from seven groups on silicon. Between channels, a change in the insulator's conduction edge over the channel's valence edge was 0.68 eV off (root mean square), where 0.5 was allowed and predicting no change gives 0.70. A change of insulator was 0.69 eV off for electrons, against 0.64, and 0.87 for holes, against 0.92. Without silica, both were about twice as far off as predicting no change. Against internal photoemission, the conduction edges of insulators other than silica lay 0.5 eV too low on silicon, on average, and 0.5 eV too high on germanium. Barriers for holes were 0.7 eV too high on average, and Al₂O₃'s and HfO₂'s on silicon 0.9 to 2.3 eV too high. Nine of the alloy channels weren't compared, SiGe among them. The channel's gap, which the barrier for electrons subtracts, is unchecked, as are the density, the permittivity and the bonds.", "properties": {}}, "known_limit": "Where our DFT code holds a lanthanide's 4f shell in the core, it uses pslibrary's PAW files with an added f projector. That projector was set by agreement with VASP, so a repeat in VASP isn't wholly independent.", "caveats": ["The potential feels no long-range field, and it sets where the ions near the interface end up, and so the interface's dipole. Melting eight pairs again in r²SCAN moved their mean barriers by up to 0.7 eV, and the standard errors leave that out.", "A stack has a gap if r²SCAN gives it over 0.3 eV at its one k-point. The others are averaged in, and the mean is unsound if they are the majority.", "The learned potential treated Ho as Y. DFT has Ho with its 4f shell in the core, so the edges leave out any 4f levels.", "By our own rule, a cell is partly crystallised if its cations' strongest Bragg peak is over half a perfect crystal's. Glassy ones have 0.15 to 0.4 of it, and some lie between.", "The hybrid's gaps of these glasses can miss those of real films by about 2 eV either way. Silica's is 9.9 eV against a measured 8.9 (Afanas'ev and Stesmans, 2000)."], "this_stack": {"electron_barrier_ev": 2.226, "hole_barrier_ev": 2.402, "r2scan_gap_at_one_k_point_ev": 0.092}, "mean_of_all_stacks": {"electron_barrier_ev": 1.825, "hole_barrier_ev": 2.802, "percent_with_a_gap": 90.0}, "partly_crystallised": false, "strongest_bragg_peak_of_the_cations": 0.23, "mean_atom_of_the_channel_faces": {"bonds_to_insulator_anions": 1.938, "bonds_to_insulator_cations": 0.062, "bonds_along_the_face": 0.125, "share_with_under_four_bonds": 0.0}, "largest_force_left_ev_angstrom": 0.098, "quench_ps": 14.1, "structure_from_learned_potential": {"lattice_angstrom": [[10.99, 0.0, 0.0], [0.0, 10.99, 0.0], [0.0, 0.0, 32.097]], "sites_fractional": [["Si", 0.9567, 0.9897, 0.4301], ["Si", 0.2703, 0.2842, 0.4289], ["Si", 0.0219, 0.5273, 0.435], ["Si", 0.2261, 0.7394, 0.4364], ["Si", 0.5317, 0.0236, 0.4324], ["Si", 0.7367, 0.2334, 0.425], ["Si", 0.4772, 0.4886, 0.4225], ["Si", 0.8091, 0.8067, 0.43], ["Ge", 0.1205, 0.383, 0.3872], ["Si", 0.3794, 0.1297, 0.3903], ["Ge", 0.1182, 0.8815, 0.3917], ["Si", 0.3647, 0.6354, 0.3864], ["Ge", 0.6223, 0.3745, 0.3841], ["Si", 0.8732, 0.127, 0.3818], ["Ge", 0.6312, 0.8735, 0.3892], ["Si", 0.8855, 0.6384, 0.3896], ["Si", 0.002, 0.2527, 0.3427], ["Ge", 0.2515, 0.0028, 0.3461], ["Si", 0.0048, 0.7547, 0.3435], ["Ge", 0.2491, 0.5048, 0.342], ["Si", 0.4982, 0.2471, 0.3423], ["Ge", 0.7477, 0.9989, 0.341], ["Si", 0.5005, 0.7504, 0.3445], ["Ge", 0.7556, 0.5078, 0.3449], ["Si", 0.1236, 0.1264, 0.2996], ["Si", 0.3764, 0.3736, 0.2996], ["Si", 0.1236, 0.6264, 0.2996], ["Si", 0.3764, 0.8736, 0.2996], ["Si", 0.6236, 0.1264, 0.2996], ["Si", 0.8764, 0.3736, 0.2996], ["Si", 0.6236, 0.6264, 0.2996], ["Si", 0.8764, 0.8736, 0.2996], ["Si", 0.9986, 0.0014, 0.2577], ["Si", 0.2514, 0.2486, 0.2577], ["Si", 0.9986, 0.5014, 0.2577], ["Si", 0.2514, 0.7486, 0.2577], ["Si", 0.4986, 0.0014, 0.2577], ["Si", 0.7514, 0.2486, 0.2577], ["Si", 0.4986, 0.5014, 0.2577], ["Si", 0.7514, 0.7486, 0.2577], ["Ge", 0.1236, 0.3736, 0.2149], ["Si", 0.3764, 0.1264, 0.2149], ["Ge", 0.1236, 0.8736, 0.2149], ["Si", 0.3764, 0.6264, 0.2149], ["Ge", 0.6236, 0.3736, 0.2149], ["Si", 0.8764, 0.1264, 0.2149], ["Ge", 0.6236, 0.8736, 0.2149], ["Si", 0.8764, 0.6264, 0.2149], ["Si", 0.9986, 0.2486, 0.1712], ["Ge", 0.2514, 0.0014, 0.1712], ["Si", 0.9986, 0.7486, 0.1712], ["Ge", 0.2514, 0.5014, 0.1712], ["Si", 0.4986, 0.2486, 0.1712], ["Ge", 0.7514, 0.0014, 0.1712], ["Si", 0.4986, 0.7486, 0.1712], ["Ge", 0.7514, 0.5014, 0.1712], ["Si", 0.1236, 0.1264, 0.1284], ["Si", 0.3764, 0.3736, 0.1284], ["Si", 0.1236, 0.6264, 0.1284], ["Si", 0.3764, 0.8736, 0.1284], ["Si", 0.6236, 0.1264, 0.1284], ["Si", 0.8764, 0.3736, 0.1284], ["Si", 0.6236, 0.6264, 0.1284], ["Si", 0.8764, 0.8736, 0.1284], ["Si", 0.9982, 0.003, 0.0845], ["Si", 0.2467, 0.2525, 0.0865], ["Si", 0.0055, 0.4941, 0.0861], ["Si", 0.2557, 0.7443, 0.0845], ["Si", 0.4951, 0.0018, 0.0846], ["Si", 0.7545, 0.247, 0.0838], ["Si", 0.4966, 0.5018, 0.0859], ["Si", 0.7468, 0.7514, 0.0883], ["Ge", 0.1097, 0.3531, 0.0398], ["Si", 0.3673, 0.1293, 0.0423], ["Ge", 0.1202, 0.8647, 0.0433], ["Si", 0.3788, 0.621, 0.0389], ["Ge", 0.6106, 0.3634, 0.0436], ["Si", 0.8878, 0.1343, 0.0371], ["Ge", 0.6158, 0.8648, 0.0427], ["Si", 0.871, 0.6225, 0.0493], ["Si", 0.0067, 0.1945, 0.9745], ["Ge", 0.2337, 0.0037, 0.9989], ["Si", 0.9693, 0.7558, 0.0049], ["Ge", 0.2581, 0.4746, 0.9975], ["Si", 0.4668, 0.2658, 0.9968], ["Ge", 0.757, 0.9821, 0.0007], ["Si", 0.5263, 0.7191, 0.9945], ["Ge", 0.7349, 0.5069, 0.0061], ["Mg", 0.0186, 0.9345, 0.8463], ["Ho", 0.0987, 0.6606, 0.6645], ["O", 0.944, 0.5261, 0.6639], ["Mg", 0.984, 0.3403, 0.6885], ["O", 0.893, 0.2939, 0.6406], ["O", 0.5357, 0.2673, 0.5376], ["Ho", 0.208, 0.8006, 0.7505], ["Ho", 0.8167, 0.5989, 0.5227], ["O", 0.1022, 0.9339, 0.7137], ["O", 0.4919, 0.7719, 0.9487], ["O", 0.8408, 0.9069, 0.8552], ["O", 0.902, 0.7728, 0.6793], ["O", 0.6597, 0.4905, 0.532], ["Mg", 0.679, 0.0788, 0.7429], ["Ho", 0.4036, 0.912, 0.829], ["O", 0.9948, 0.6951, 0.9594], ["Ho", 0.2939, 0.6261, 0.579], ["Mg", 0.1855, 0.0233, 0.9096], ["O", 0.7072, 0.9726, 0.9474], ["O", 0.8995, 0.3636, 0.8842], ["O", 0.3771, 0.3695, 0.9761], ["Ho", 0.9196, 0.9336, 0.7472], ["Ho", 0.9933, 0.2575, 0.5013], ["O", 0.6257, 0.6114, 0.9794], ["O", 0.5601, 0.0285, 0.7868], ["O", 0.3255, 0.0948, 0.5518], ["O", 0.404, 0.501, 0.8777], ["O", 0.5767, 0.8996, 0.8655], ["O", 0.2976, 0.7381, 0.6865], ["O", 0.3476, 0.8214, 0.5877], ["O", 0.1545, 0.337, 0.6948], ["O", 0.6279, 0.4133, 0.8984], ["O", 0.3334, 0.7554, 0.8672], ["O", 0.1225, 0.0957, 0.9681], ["Ho", 0.865, 0.8337, 0.9188], ["O", 0.3587, 0.2403, 0.7317], ["Ho", 0.6498, 0.9939, 0.6412], ["O", 0.5208, 0.4207, 0.6692], ["O", 0.4619, 0.606, 0.6136], ["O", 0.7184, 0.3261, 0.8024], ["Ho", 0.4521, 0.2317, 0.67], ["O", 0.7307, 0.7404, 0.5676], ["Ho", 0.0039, 0.4185, 0.5995], ["O", 0.9682, 0.4716, 0.4778], ["Mg", 0.4212, 0.1194, 0.7692], ["O", 0.0512, 0.8241, 0.7981], ["O", 0.2066, 0.2527, 0.473], ["Mg", 0.7234, 0.7899, 0.7025], ["Ho", 0.3312, 0.2971, 0.529], ["O", 0.9796, 0.067, 0.4721], ["O", 0.1143, 0.2753, 0.7802], ["O", 0.1691, 0.08, 0.6462], ["O", 0.7494, 0.9696, 0.7027], ["O", 0.5481, 0.5667, 0.4555], ["Ho", 0.2915, 0.9058, 0.646], ["O", 0.4203, 0.5079, 0.7525], ["O", 0.7947, 0.2846, 0.4672], ["Ho", 0.1665, 0.1434, 0.7179], ["Ho", 0.5382, 0.4215, 0.5927], ["Ho", 0.4012, 0.6112, 0.8152], ["O", 0.2165, 0.3091, 0.879], ["O", 0.7922, 0.7788, 0.7597], ["Ho", 0.7659, 0.4607, 0.8469], ["O", 0.378, 0.2737, 0.6052], ["O", 0.384, 0.491, 0.5399], ["Ho", 0.221, 0.435, 0.7494], ["Ho", 0.9079, 0.2529, 0.7747], ["O", 0.5668, 0.9683, 0.5748], ["Ho", 0.508, 0.9868, 0.9233], ["Ho", 0.8017, 0.6499, 0.6267], ["Mg", 0.8071, 0.1951, 0.6009], ["O", 0.9273, 0.5802, 0.5747], ["O", 0.2763, 0.0264, 0.7823], ["Ho", 0.2265, 0.1818, 0.8276], ["O", 0.8128, 0.4357, 0.9647], ["Ho", 0.5423, 0.3521, 0.7674], ["O", 0.784, 0.7666, 0.4786], ["Ho", 0.7345, 0.2649, 0.9295], ["Ho", 0.567, 0.6084, 0.9038], ["Ho", 0.8848, 0.5962, 0.7343], ["Mg", 0.5176, 0.5849, 0.5125], ["Ho", 0.2037, 0.7346, 0.9174], ["O", 0.4278, 0.2622, 0.8159], ["O", 0.6367, 0.1281, 0.4375], ["O", 0.11, 0.8265, 0.6265], ["O", 0.711, 0.4811, 0.6182], ["Mg", 0.0579, 0.6381, 0.8202], ["O", 0.6046, 0.6062, 0.8331], ["O", 0.6178, 0.2319, 0.7191], ["O", 0.1293, 0.6274, 0.446], ["O", 0.5099, 0.9718, 0.4787], ["Mg", 0.535, 0.7669, 0.594], ["O", 0.1647, 0.5387, 0.6158], ["Ho", 0.4509, 0.3019, 0.8846], ["O", 0.0866, 0.5998, 0.8815], ["O", 0.2124, 0.5381, 0.811], ["Mg", 0.0359, 0.249, 0.8938], ["O", 0.6295, 0.2063, 0.6233], ["O", 0.5318, 0.1974, 0.9577], ["O", 0.6186, 0.1611, 0.8856], ["O", 0.7714, 0.6719, 0.8934], ["O", 0.9692, 0.1473, 0.7202], ["O", 0.3795, 0.3841, 0.4416], ["O", 0.1281, 0.2893, 0.5582], ["O", 0.3497, 0.0581, 0.8783], ["Mg", 0.6988, 0.3192, 0.5189], ["O", 0.2027, 0.5465, 0.9516], ["Mg", 0.2213, 0.1771, 0.5981], ["Ho", 0.3698, 0.9121, 0.5265], ["O", 0.0773, 0.0982, 0.8626], ["Ho", 0.4926, 0.6115, 0.6829], ["O", 0.098, 0.6181, 0.7357], ["O", 0.2721, 0.7995, 0.4788], ["O", 0.9063, 0.1549, 0.9391], ["O", 0.8573, 0.2827, 0.5496], ["O", 0.296, 0.9372, 0.9527], ["Ho", 0.9888, 0.9607, 0.6498], ["Ho", 0.6663, 0.8764, 0.5251], ["Ho", 0.7518, 0.743, 0.8251], ["O", 0.8344, 0.0222, 0.6128], ["Mg", 0.224, 0.4821, 0.8715], ["O", 0.0703, 0.8748, 0.9018], ["O", 0.5104, 0.7564, 0.5295], ["O", 0.4505, 0.0326, 0.6599], ["O", 0.8827, 0.5878, 0.8083], ["O", 0.8758, 0.8657, 0.99], ["O", 0.8206, 0.0734, 0.7845], ["Ho", 0.7258, 0.3803, 0.6748], ["O", 0.6973, 0.5969, 0.7014], ["O", 0.6156, 0.7852, 0.6513], ["Mg", 0.4952, 0.1383, 0.5785], ["Ho", 0.9904, 0.5009, 0.9333], ["Ho", 0.6923, 0.0474, 0.8383], ["O", 0.0569, 0.3195, 0.9529], ["O", 0.3828, 0.7769, 0.7803], ["O", 0.8655, 0.3938, 0.7303]]}, "structure_after_r2scan": {"lattice_angstrom": [[10.99, 0.0, 0.0], [0.0, 10.99, 0.0], [0.0, 0.0, 32.097]], "sites_fractional": [["Si", 0.9552, 0.9881, 0.4325], ["Si", 0.2715, 0.282, 0.4311], ["Si", 0.0221, 0.5243, 0.4359], ["Si", 0.2268, 0.7356, 0.4372], ["Si", 0.5314, 0.021, 0.4339], ["Si", 0.7368, 0.2291, 0.4272], ["Si", 0.4778, 0.4864, 0.4237], ["Si", 0.8108, 0.8037, 0.4311], ["Ge", 0.121, 0.3795, 0.3887], ["Si", 0.3793, 0.1278, 0.3918], ["Ge", 0.1181, 0.8817, 0.3915], ["Si", 0.3653, 0.6347, 0.386], ["Ge", 0.6254, 0.3729, 0.3842], ["Si", 0.8747, 0.1247, 0.3823], ["Ge", 0.6315, 0.8715, 0.3906], ["Si", 0.8857, 0.6363, 0.3903], ["Si", 0.0016, 0.2522, 0.3433], ["Ge", 0.2525, 0.0028, 0.3464], ["Si", 0.0041, 0.7527, 0.344], ["Ge", 0.2483, 0.5029, 0.3429], ["Si", 0.4978, 0.2458, 0.3435], ["Ge", 0.7471, 0.998, 0.3419], ["Si", 0.501, 0.7509, 0.3449], ["Ge", 0.7565, 0.508, 0.3451], ["Si", 0.1236, 0.1264, 0.2996], ["Si", 0.3764, 0.3736, 0.2996], ["Si", 0.1236, 0.6264, 0.2996], ["Si", 0.3764, 0.8736, 0.2996], ["Si", 0.6236, 0.1264, 0.2996], ["Si", 0.8764, 0.3736, 0.2996], ["Si", 0.6236, 0.6264, 0.2996], ["Si", 0.8764, 0.8736, 0.2996], ["Si", 0.9986, 0.0014, 0.2577], ["Si", 0.2514, 0.2486, 0.2577], ["Si", 0.9986, 0.5014, 0.2577], ["Si", 0.2514, 0.7486, 0.2577], ["Si", 0.4986, 0.0014, 0.2577], ["Si", 0.7514, 0.2486, 0.2577], ["Si", 0.4986, 0.5014, 0.2577], ["Si", 0.7514, 0.7486, 0.2577], ["Ge", 0.1236, 0.3736, 0.2149], ["Si", 0.3764, 0.1264, 0.2149], ["Ge", 0.1236, 0.8736, 0.2149], ["Si", 0.3764, 0.6264, 0.2149], ["Ge", 0.6236, 0.3736, 0.2149], ["Si", 0.8764, 0.1264, 0.2149], ["Ge", 0.6236, 0.8736, 0.2149], ["Si", 0.8764, 0.6264, 0.2149], ["Si", 0.9986, 0.2486, 0.1712], ["Ge", 0.2514, 0.0014, 0.1712], ["Si", 0.9986, 0.7486, 0.1712], ["Ge", 0.2514, 0.5014, 0.1712], ["Si", 0.4986, 0.2486, 0.1712], ["Ge", 0.7514, 0.0014, 0.1712], ["Si", 0.4986, 0.7486, 0.1712], ["Ge", 0.7514, 0.5014, 0.1712], ["Si", 0.1236, 0.1264, 0.1284], ["Si", 0.3764, 0.3736, 0.1284], ["Si", 0.1236, 0.6264, 0.1284], ["Si", 0.3764, 0.8736, 0.1284], ["Si", 0.6236, 0.1264, 0.1284], ["Si", 0.8764, 0.3736, 0.1284], ["Si", 0.6236, 0.6264, 0.1284], ["Si", 0.8764, 0.8736, 0.1284], ["Si", 0.9999, 0.0002, 0.0841], ["Si", 0.2481, 0.2514, 0.0866], ["Si", 0.005, 0.495, 0.0868], ["Si", 0.2566, 0.744, 0.0849], ["Si", 0.4964, 0.9998, 0.0844], ["Si", 0.756, 0.2459, 0.0836], ["Si", 0.4993, 0.4996, 0.0862], ["Si", 0.7466, 0.7514, 0.0881], ["Ge", 0.109, 0.354, 0.041], ["Si", 0.3701, 0.1287, 0.0421], ["Ge", 0.1221, 0.8611, 0.0424], ["Si", 0.381, 0.6202, 0.0401], ["Ge", 0.6139, 0.363, 0.0432], ["Si", 0.8881, 0.1307, 0.0366], ["Ge", 0.6151, 0.8625, 0.0417], ["Si", 0.8713, 0.6219, 0.0495], ["Si", 0.0049, 0.1857, 0.9744], ["Ge", 0.2369, 0.0019, 0.9993], ["Si", 0.9691, 0.7529, 0.0043], ["Ge", 0.2586, 0.4754, 0.0008], ["Si", 0.4693, 0.2668, 0.9966], ["Ge", 0.757, 0.9776, 0.9994], ["Si", 0.527, 0.7141, 0.9943], ["Ge", 0.7381, 0.5061, 0.0057], ["Mg", 0.0228, 0.9268, 0.8464], ["Ho", 0.0982, 0.6565, 0.6638], ["O", 0.9393, 0.5282, 0.6625], ["Mg", 0.9849, 0.3005, 0.6908], ["O", 0.893, 0.2894, 0.6415], ["O", 0.5371, 0.2614, 0.5402], ["Ho", 0.2075, 0.7842, 0.7484], ["Ho", 0.817, 0.5934, 0.5229], ["O", 0.1056, 0.9263, 0.7152], ["O", 0.4896, 0.7649, 0.9483], ["O", 0.8444, 0.8987, 0.8554], ["O", 0.9089, 0.771, 0.6788], ["O", 0.6611, 0.4845, 0.5331], ["Mg", 0.683, 0.0717, 0.7447], ["Ho", 0.408, 0.9108, 0.8263], ["O", 0.9894, 0.6884, 0.9591], ["Ho", 0.3001, 0.6191, 0.5822], ["Mg", 0.1895, 0.0145, 0.9093], ["O", 0.7041, 0.9605, 0.9466], ["O", 0.9023, 0.3597, 0.8857], ["O", 0.3753, 0.3709, 0.9792], ["Ho", 0.9237, 0.9296, 0.7474], ["Ho", 0.9962, 0.2563, 0.5039], ["O", 0.6279, 0.6087, 0.979], ["O", 0.5634, 0.0225, 0.789], ["O", 0.329, 0.0871, 0.5549], ["O", 0.4089, 0.4983, 0.8762], ["O", 0.5767, 0.8943, 0.8656], ["O", 0.2975, 0.7335, 0.6858], ["O", 0.3524, 0.8143, 0.5886], ["O", 0.1534, 0.3226, 0.6958], ["O", 0.633, 0.4162, 0.8977], ["O", 0.3403, 0.7526, 0.8663], ["O", 0.122, 0.0883, 0.9687], ["Ho", 0.8659, 0.8256, 0.9184], ["O", 0.3581, 0.2421, 0.7313], ["Ho", 0.6555, 0.986, 0.6419], ["O", 0.5297, 0.4132, 0.6701], ["O", 0.4662, 0.599, 0.6158], ["O", 0.7296, 0.3315, 0.8024], ["Ho", 0.4606, 0.2251, 0.671], ["O", 0.7312, 0.7319, 0.5661], ["Ho", 0.0047, 0.4169, 0.6023], ["O", 0.97, 0.4678, 0.479], ["Mg", 0.4335, 0.1269, 0.7691], ["O", 0.056, 0.817, 0.7983], ["O", 0.211, 0.2521, 0.4759], ["Mg", 0.7323, 0.7837, 0.7023], ["Ho", 0.3328, 0.2903, 0.5328], ["O", 0.9802, 0.0662, 0.4741], ["O", 0.1202, 0.2703, 0.7822], ["O", 0.1735, 0.0714, 0.6492], ["O", 0.7526, 0.9642, 0.7041], ["O", 0.5481, 0.5646, 0.4566], ["Ho", 0.296, 0.8991, 0.646], ["O", 0.4289, 0.5067, 0.7513], ["O", 0.7972, 0.2791, 0.469], ["Ho", 0.1761, 0.1306, 0.7201], ["Ho", 0.541, 0.4154, 0.5939], ["Ho", 0.4062, 0.6091, 0.813], ["O", 0.2204, 0.3039, 0.8798], ["O", 0.802, 0.7719, 0.7592], ["Ho", 0.7738, 0.4617, 0.8479], ["O", 0.3817, 0.269, 0.6076], ["O", 0.3866, 0.4835, 0.5433], ["Ho", 0.231, 0.4185, 0.7478], ["Ho", 0.9134, 0.2486, 0.7767], ["O", 0.5732, 0.9593, 0.5754], ["Ho", 0.5039, 0.9714, 0.9224], ["Ho", 0.8047, 0.6481, 0.6252], ["Mg", 0.8104, 0.187, 0.6022], ["O", 0.9271, 0.5735, 0.5747], ["O", 0.2874, 0.0332, 0.7821], ["Ho", 0.2337, 0.1764, 0.8287], ["O", 0.8179, 0.4351, 0.9648], ["Ho", 0.5554, 0.3568, 0.7684], ["O", 0.7865, 0.7618, 0.4794], ["Ho", 0.7408, 0.2676, 0.9278], ["Ho", 0.5693, 0.6086, 0.9011], ["Ho", 0.8923, 0.5865, 0.7329], ["Mg", 0.5178, 0.5769, 0.5141], ["Ho", 0.2091, 0.7246, 0.915], ["O", 0.4377, 0.2662, 0.8154], ["O", 0.6349, 0.1271, 0.4396], ["O", 0.1158, 0.821, 0.6264], ["O", 0.7124, 0.4808, 0.6185], ["Mg", 0.0639, 0.6321, 0.8195], ["O", 0.6095, 0.6045, 0.8315], ["O", 0.6128, 0.2228, 0.7235], ["O", 0.1296, 0.6248, 0.4464], ["O", 0.5107, 0.9656, 0.48], ["Mg", 0.54, 0.7602, 0.5946], ["O", 0.1656, 0.5332, 0.617], ["Ho", 0.4639, 0.3012, 0.8835], ["O", 0.0955, 0.5901, 0.8812], ["O", 0.2195, 0.5339, 0.8081], ["Mg", 0.0411, 0.2435, 0.8939], ["O", 0.6337, 0.1981, 0.6255], ["O", 0.5343, 0.2062, 0.956], ["O", 0.6284, 0.1648, 0.8837], ["O", 0.7738, 0.6667, 0.8923], ["O", 0.9761, 0.1388, 0.7231], ["O", 0.3804, 0.3835, 0.442], ["O", 0.13, 0.2838, 0.561], ["O", 0.3533, 0.0496, 0.8772], ["Mg", 0.7005, 0.3131, 0.5209], ["O", 0.1987, 0.5481, 0.9558], ["Mg", 0.2244, 0.1719, 0.6014], ["Ho", 0.371, 0.9061, 0.5281], ["O", 0.0837, 0.0916, 0.8625], ["Ho", 0.5016, 0.6017, 0.6839], ["O", 0.0994, 0.6117, 0.7338], ["O", 0.2727, 0.7976, 0.4792], ["O", 0.9054, 0.1484, 0.9384], ["O", 0.8598, 0.2764, 0.5511], ["O", 0.3035, 0.9386, 0.9533], ["Ho", 0.9957, 0.9511, 0.6506], ["Ho", 0.6629, 0.8662, 0.5242], ["Ho", 0.7612, 0.736, 0.8235], ["O", 0.8398, 0.0157, 0.6155], ["Mg", 0.2303, 0.4731, 0.867], ["O", 0.0756, 0.865, 0.9017], ["O", 0.5092, 0.7494, 0.5301], ["O", 0.456, 0.0264, 0.6594], ["O", 0.8893, 0.5829, 0.8083], ["O", 0.8798, 0.8654, 0.9893], ["O", 0.8246, 0.0699, 0.7862], ["Ho", 0.7344, 0.3834, 0.6743], ["O", 0.7021, 0.5887, 0.7027], ["O", 0.6269, 0.7781, 0.6508], ["Mg", 0.4991, 0.1297, 0.5808], ["Ho", 0.9983, 0.4952, 0.934], ["Ho", 0.6959, 0.0383, 0.8399], ["O", 0.0568, 0.3123, 0.9543], ["O", 0.3803, 0.7734, 0.7795], ["O", 0.8735, 0.3837, 0.7301]]}, "definitions": "The barrier for holes is the channel's valence edge less the insulator's, and that for electrons is the insulator's conduction edge less the channel's. By our own rule, the glass's valence edge passes over one filled level for every 20 anions, which in oxides usually puts it 0.2 to 0.7 eV under the highest, and with nitrogen can put it further. Its conduction edge passes over up to as many empty levels that are spread over fewer than ten atoms.", "run_times": ["r²SCAN and HSE06 on the channel's crystal in our DFT code (8 atoms): 120 s on 16 vCPUs (Intel Xeon).", "melt, quench and vibrations of the glass with PET-MAD, 6 runs (101 atoms): 1,040 to 2,885 s each on 4 vCPUs (AMD EPYC, Intel Xeon).", "r²SCAN relaxation of the glass in our DFT code, 6 runs (101 atoms): 132 to 506 s each on 16 vCPUs (AMD EPYC, Intel Xeon).", "levels of the glass in our DFT code, once with HSE06 and twice with dielectric-dependent PBE0, 6 runs (101 atoms): 210 to 585 s each on 16 vCPUs (AMD EPYC, Intel Xeon).", "melt and quench of the insulator on the channel with PET-MAD, 10 runs (224 atoms): 573 to 1,198 s each on 16 vCPUs (AMD EPYC, Intel Xeon).", "r²SCAN relaxation of the stack in our DFT code, 10 runs (224 atoms): 198 to 534 s each on 16 vCPUs (AMD EPYC, Intel Xeon)."]}